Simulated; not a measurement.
{"series": "Lone atoms going under tetragonal MoSi₂(110)", "what_changes": "the guest", "about": "These values are gathered from the members' own records, and the series may have further members that aren't given here. A pair of members is compared in the methods that have both. The methods disagree on it if two put it in opposite orders, each by more than any stated margin, and it's otherwise too close to tell if one is within that margin. Signs are counted likewise. A percentage is null where the mean size is within the margin. Agreement between methods doesn't show that they're right.", "quantities": [{"quantity": "the shallow state's energy over that on the face, in eV", "methods_and_checks": ["Plane-wave PAW DFT in VASP 6.6.1, with its usual datasets at 450 eV. rev-vdW-DF2 made the structures, from the proposals of the learned potential PET-MAD. RPBE, BEEF-vdW and r²SCAN+rVV10 are single points on those, with all lengths scaled to each one's own lattice. The face is an ideal one, in a small cell with no other defect, and energies are electronic unless they say otherwise. The shallow zone is the first 2 to 3 Å under the face, and the deep one the next as many. The values are for one atom going under, while any others stay on the face. Our check against measurements, mostly quoted ones, had only lone atoms in pure metals, with no halogen and only two on a lattice site. It added the interstitials' zero-point energies. For the deepest H's energy against the enthalpy of solution in the bulk, in 14 cases (H), rev-vdW-DF2 was off by a mean 0.11 eV (24% of their mean size), and by 21% in the changes between them, which met our mark. The first figure is 42% in RPBE, 52% in BEEF-vdW and 23% in r²SCAN+rVV10. For the face's state against the deepest, beside the enthalpy of segregation, in 15 cases (C, S, Si and H), rev-vdW-DF2 was off by a mean 0.29 eV (23% of their mean size), and by 56% in the changes between them, which missed our mark. The first figure is 25% in RPBE, 25% in BEEF-vdW and 30% in r²SCAN+rVV10. Those on a lattice site were off by 0.70 eV (50%) and 0.75 eV (79%), against measurements that we had marked beforehand as weak. For the barriers against measured ones, most of which are of diffusion in the bulk and were set beside the inner hop's, in 15 cases (C, H, N and O), rev-vdW-DF2 was off by a mean 0.24 eV (18% of their mean size), and by 34% in the changes between them, which missed our mark. The first figure is 17% in RPBE, 19% in BEEF-vdW and 19% in r²SCAN+rVV10."], "members": [{"member": "H", "rev-vdW-DF2": 1.11, "RPBE": 1.11, "BEEF-vdW": 1.17, "r²SCAN+rVV10": 1.18}, {"member": "B", "note": "The shallow state isn't the lowest that was found. A structure with one of the film's atoms moved by over 1.5 Å lies 0.06 eV lower, in rev-vdW-DF2 on the structures' mesh, and such structures weren't sought for themselves. The top before the deep state has a minimum on its inner side that lies 0.08 eV under that side's state, so the barrier from there is that much higher.", "rev-vdW-DF2": -0.02, "RPBE": 0.1, "BEEF-vdW": 0.07, "r²SCAN+rVV10": 0.07}, {"member": "N", "note": "The shallow state has one of the film's atoms 1.3 Å off its site, so its energy includes that rearrangement.", "rev-vdW-DF2": 1.98, "RPBE": 2.24, "BEEF-vdW": 2.22, "r²SCAN+rVV10": 2.43}, {"member": "O", "note": "The shallow state has one of the film's atoms 1.4 Å off its site, so its energy includes that rearrangement.", "rev-vdW-DF2": 2.15, "RPBE": 2.45, "BEEF-vdW": 2.34, "r²SCAN+rVV10": 2.46}], "agreement": {"margin": 0.05, "all methods": {"on_each_member's_sign": {"agree": 3, "disagree": 0, "too_close_to_tell": 1}, "on_each_pair's_order": {"agree": 5, "disagree": 0, "too_close_to_tell": 1}}, "RPBE against rev-vdW-DF2": {"on_each_member's_sign": {"agree": 3, "disagree": 0, "too_close_to_tell": 1}, "on_each_pair's_order": {"agree": 6, "disagree": 0}, "mean_difference": 0.17, "mean_absolute_difference_as_percent_of_the_mean_size": 12.9, "mean_absolute_difference_in_changes_between_members_as_percent_of_their_mean_size": 14.1}, "BEEF-vdW against rev-vdW-DF2": {"on_each_member's_sign": {"agree": 3, "disagree": 0, "too_close_to_tell": 1}, "on_each_pair's_order": {"agree": 6, "disagree": 0}, "mean_difference": 0.145, "mean_absolute_difference_as_percent_of_the_mean_size": 11.0, "mean_absolute_difference_in_changes_between_members_as_percent_of_their_mean_size": 8.7}, "r²SCAN+rVV10 against rev-vdW-DF2": {"on_each_member's_sign": {"agree": 3, "disagree": 0, "too_close_to_tell": 1}, "on_each_pair's_order": {"agree": 5, "disagree": 0, "too_close_to_tell": 1}, "mean_difference": 0.23, "mean_absolute_difference_as_percent_of_the_mean_size": 17.5, "mean_absolute_difference_in_changes_between_members_as_percent_of_their_mean_size": 18.4}}}, {"quantity": "the deep state's energy over that on the face, in eV", "methods_and_checks": ["Plane-wave PAW DFT in VASP 6.6.1, with its usual datasets at 450 eV. rev-vdW-DF2 made the structures, from the proposals of the learned potential PET-MAD. RPBE, BEEF-vdW and r²SCAN+rVV10 are single points on those, with all lengths scaled to each one's own lattice. The face is an ideal one, in a small cell with no other defect, and energies are electronic unless they say otherwise. The shallow zone is the first 2 to 3 Å under the face, and the deep one the next as many. The values are for one atom going under, while any others stay on the face. Our check against measurements, mostly quoted ones, had only lone atoms in pure metals, with no halogen and only two on a lattice site. It added the interstitials' zero-point energies. For the deepest H's energy against the enthalpy of solution in the bulk, in 14 cases (H), rev-vdW-DF2 was off by a mean 0.11 eV (24% of their mean size), and by 21% in the changes between them, which met our mark. The first figure is 42% in RPBE, 52% in BEEF-vdW and 23% in r²SCAN+rVV10. For the face's state against the deepest, beside the enthalpy of segregation, in 15 cases (C, S, Si and H), rev-vdW-DF2 was off by a mean 0.29 eV (23% of their mean size), and by 56% in the changes between them, which missed our mark. The first figure is 25% in RPBE, 25% in BEEF-vdW and 30% in r²SCAN+rVV10. Those on a lattice site were off by 0.70 eV (50%) and 0.75 eV (79%), against measurements that we had marked beforehand as weak. For the barriers against measured ones, most of which are of diffusion in the bulk and were set beside the inner hop's, in 15 cases (C, H, N and O), rev-vdW-DF2 was off by a mean 0.24 eV (18% of their mean size), and by 34% in the changes between them, which missed our mark. The first figure is 17% in RPBE, 19% in BEEF-vdW and 19% in r²SCAN+rVV10."], "members": [{"member": "H", "rev-vdW-DF2": 1.25, "RPBE": 1.24, "BEEF-vdW": 1.31, "r²SCAN+rVV10": 1.32}, {"member": "B", "note": "The shallow state isn't the lowest that was found. A structure with one of the film's atoms moved by over 1.5 Å lies 0.06 eV lower, in rev-vdW-DF2 on the structures' mesh, and such structures weren't sought for themselves. The top before the deep state has a minimum on its inner side that lies 0.08 eV under that side's state, so the barrier from there is that much higher.", "rev-vdW-DF2": 0.73, "RPBE": 0.83, "BEEF-vdW": 0.8, "r²SCAN+rVV10": 0.85}, {"member": "N", "note": "The shallow state has one of the film's atoms 1.3 Å off its site, so its energy includes that rearrangement.", "rev-vdW-DF2": 3.63, "RPBE": 3.86, "BEEF-vdW": 3.93, "r²SCAN+rVV10": 4.13}, {"member": "O", "note": "The shallow state has one of the film's atoms 1.4 Å off its site, so its energy includes that rearrangement.", "rev-vdW-DF2": 3.78, "RPBE": 4.08, "BEEF-vdW": 4.12, "r²SCAN+rVV10": 4.17}, {"member": "F", "note": "The deep state isn't the lowest that was found. A structure with one of the film's atoms moved by over 1.5 Å lies 1.22 eV lower, in rev-vdW-DF2 on the structures' mesh, and such structures weren't sought for themselves. The top before the deep state is mainly a motion of other atoms than the one that goes in, so its prefactors are rough.", "rev-vdW-DF2": 5.41, "RPBE": 5.76, "BEEF-vdW": 5.74, "r²SCAN+rVV10": 5.8}, {"member": "P", "note": "The deep state isn't the lowest that was found. A structure with one of the film's atoms moved by over 1.5 Å lies 5.36 eV lower, in rev-vdW-DF2 on the structures' mesh, and such structures weren't sought for themselves. The top before the deep state isn't on PET-MAD's lowest route, which gave none in DFT, so it may be too high. Its highest saddle lay under one of the two states.", "rev-vdW-DF2": 6.6, "RPBE": 6.77, "BEEF-vdW": 6.97, "r²SCAN+rVV10": 7.48}, {"member": "Cl", "note": "The deep state isn't the lowest that was found. A structure with one of the film's atoms moved by over 1.5 Å lies 4.39 eV lower, in rev-vdW-DF2 on the structures' mesh, and such structures weren't sought for themselves. The top before the deep state isn't on PET-MAD's lowest route, which gave none in DFT, so it may be too high. The search hadn't ended after 170 DFT calculations.", "rev-vdW-DF2": 9.13, "RPBE": 9.51, "BEEF-vdW": 9.76, "r²SCAN+rVV10": 10.11}], "agreement": {"margin": 0.05, "all methods": {"on_each_member's_sign": {"agree": 7, "disagree": 0}, "on_each_pair's_order": {"agree": 20, "disagree": 0, "too_close_to_tell": 1}}, "RPBE against rev-vdW-DF2": {"on_each_member's_sign": {"agree": 7, "disagree": 0}, "on_each_pair's_order": {"agree": 21, "disagree": 0}, "mean_difference": 0.217, "mean_absolute_difference_as_percent_of_the_mean_size": 5.0, "mean_absolute_difference_in_changes_between_members_as_percent_of_their_mean_size": 4.8}, "BEEF-vdW against rev-vdW-DF2": {"on_each_member's_sign": {"agree": 7, "disagree": 0}, "on_each_pair's_order": {"agree": 21, "disagree": 0}, "mean_difference": 0.3, "mean_absolute_difference_as_percent_of_the_mean_size": 6.9, "mean_absolute_difference_in_changes_between_members_as_percent_of_their_mean_size": 6.2}, "r²SCAN+rVV10 against rev-vdW-DF2": {"on_each_member's_sign": {"agree": 7, "disagree": 0}, "on_each_pair's_order": {"agree": 20, "disagree": 0, "too_close_to_tell": 1}, "mean_difference": 0.476, "mean_absolute_difference_as_percent_of_the_mean_size": 10.9, "mean_absolute_difference_in_changes_between_members_as_percent_of_their_mean_size": 11.6}}}, {"quantity": "the barrier from the face to the shallow state, in eV", "methods_and_checks": ["Plane-wave PAW DFT in VASP 6.6.1, with its usual datasets at 450 eV. rev-vdW-DF2 made the structures, from the proposals of the learned potential PET-MAD. RPBE, BEEF-vdW and r²SCAN+rVV10 are single points on those, with all lengths scaled to each one's own lattice. The face is an ideal one, in a small cell with no other defect, and energies are electronic unless they say otherwise. The shallow zone is the first 2 to 3 Å under the face, and the deep one the next as many. The values are for one atom going under, while any others stay on the face. Our check against measurements, mostly quoted ones, had only lone atoms in pure metals, with no halogen and only two on a lattice site. It added the interstitials' zero-point energies. For the deepest H's energy against the enthalpy of solution in the bulk, in 14 cases (H), rev-vdW-DF2 was off by a mean 0.11 eV (24% of their mean size), and by 21% in the changes between them, which met our mark. The first figure is 42% in RPBE, 52% in BEEF-vdW and 23% in r²SCAN+rVV10. For the face's state against the deepest, beside the enthalpy of segregation, in 15 cases (C, S, Si and H), rev-vdW-DF2 was off by a mean 0.29 eV (23% of their mean size), and by 56% in the changes between them, which missed our mark. The first figure is 25% in RPBE, 25% in BEEF-vdW and 30% in r²SCAN+rVV10. Those on a lattice site were off by 0.70 eV (50%) and 0.75 eV (79%), against measurements that we had marked beforehand as weak. For the barriers against measured ones, most of which are of diffusion in the bulk and were set beside the inner hop's, in 15 cases (C, H, N and O), rev-vdW-DF2 was off by a mean 0.24 eV (18% of their mean size), and by 34% in the changes between them, which missed our mark. The first figure is 17% in RPBE, 19% in BEEF-vdW and 19% in r²SCAN+rVV10."], "members": [{"member": "H", "rev-vdW-DF2": 1.31, "RPBE": 1.29, "BEEF-vdW": 1.38, "r²SCAN+rVV10": 1.39}, {"member": "B", "note": "The shallow state isn't the lowest that was found. A structure with one of the film's atoms moved by over 1.5 Å lies 0.06 eV lower, in rev-vdW-DF2 on the structures' mesh, and such structures weren't sought for themselves. The top before the deep state has a minimum on its inner side that lies 0.08 eV under that side's state, so the barrier from there is that much higher.", "rev-vdW-DF2": 0.21, "RPBE": 0.24, "BEEF-vdW": 0.26, "r²SCAN+rVV10": 0.27}, {"member": "O", "note": "The shallow state has one of the film's atoms 1.4 Å off its site, so its energy includes that rearrangement.", "rev-vdW-DF2": 2.15, "RPBE": 2.45, "BEEF-vdW": 2.34, "r²SCAN+rVV10": 2.46}], "agreement": {"margin": 0.05, "all methods": {"on_each_member's_sign": {"agree": 3, "disagree": 0}, "on_each_pair's_order": {"agree": 3, "disagree": 0}}, "RPBE against rev-vdW-DF2": {"on_each_member's_sign": {"agree": 3, "disagree": 0}, "on_each_pair's_order": {"agree": 3, "disagree": 0}, "mean_difference": 0.103, "mean_absolute_difference_as_percent_of_the_mean_size": 9.5, "mean_absolute_difference_in_changes_between_members_as_percent_of_their_mean_size": 16.5}, "BEEF-vdW against rev-vdW-DF2": {"on_each_member's_sign": {"agree": 3, "disagree": 0}, "on_each_pair's_order": {"agree": 3, "disagree": 0}, "mean_difference": 0.103, "mean_absolute_difference_as_percent_of_the_mean_size": 8.4, "mean_absolute_difference_in_changes_between_members_as_percent_of_their_mean_size": 7.2}, "r²SCAN+rVV10 against rev-vdW-DF2": {"on_each_member's_sign": {"agree": 3, "disagree": 0}, "on_each_pair's_order": {"agree": 3, "disagree": 0}, "mean_difference": 0.15, "mean_absolute_difference_as_percent_of_the_mean_size": 12.3, "mean_absolute_difference_in_changes_between_members_as_percent_of_their_mean_size": 12.9}}}, {"quantity": "the barrier from the shallow state to the deep state, in eV", "methods_and_checks": ["Plane-wave PAW DFT in VASP 6.6.1, with its usual datasets at 450 eV. rev-vdW-DF2 made the structures, from the proposals of the learned potential PET-MAD. RPBE, BEEF-vdW and r²SCAN+rVV10 are single points on those, with all lengths scaled to each one's own lattice. The face is an ideal one, in a small cell with no other defect, and energies are electronic unless they say otherwise. The shallow zone is the first 2 to 3 Å under the face, and the deep one the next as many. The values are for one atom going under, while any others stay on the face. Our check against measurements, mostly quoted ones, had only lone atoms in pure metals, with no halogen and only two on a lattice site. It added the interstitials' zero-point energies. For the deepest H's energy against the enthalpy of solution in the bulk, in 14 cases (H), rev-vdW-DF2 was off by a mean 0.11 eV (24% of their mean size), and by 21% in the changes between them, which met our mark. The first figure is 42% in RPBE, 52% in BEEF-vdW and 23% in r²SCAN+rVV10. For the face's state against the deepest, beside the enthalpy of segregation, in 15 cases (C, S, Si and H), rev-vdW-DF2 was off by a mean 0.29 eV (23% of their mean size), and by 56% in the changes between them, which missed our mark. The first figure is 25% in RPBE, 25% in BEEF-vdW and 30% in r²SCAN+rVV10. Those on a lattice site were off by 0.70 eV (50%) and 0.75 eV (79%), against measurements that we had marked beforehand as weak. For the barriers against measured ones, most of which are of diffusion in the bulk and were set beside the inner hop's, in 15 cases (C, H, N and O), rev-vdW-DF2 was off by a mean 0.24 eV (18% of their mean size), and by 34% in the changes between them, which missed our mark. The first figure is 17% in RPBE, 19% in BEEF-vdW and 19% in r²SCAN+rVV10."], "members": [{"member": "H", "rev-vdW-DF2": 0.58, "RPBE": 0.58, "BEEF-vdW": 0.59, "r²SCAN+rVV10": 0.6}, {"member": "B", "note": "The shallow state isn't the lowest that was found. A structure with one of the film's atoms moved by over 1.5 Å lies 0.06 eV lower, in rev-vdW-DF2 on the structures' mesh, and such structures weren't sought for themselves. The top before the deep state has a minimum on its inner side that lies 0.08 eV under that side's state, so the barrier from there is that much higher.", "rev-vdW-DF2": 1.86, "RPBE": 1.86, "BEEF-vdW": 1.91, "r²SCAN+rVV10": 2.08}, {"member": "O", "note": "The shallow state has one of the film's atoms 1.4 Å off its site, so its energy includes that rearrangement.", "rev-vdW-DF2": 2.45, "RPBE": 2.41, "BEEF-vdW": 2.58, "r²SCAN+rVV10": 2.57}], "agreement": {"margin": 0.05, "all methods": {"on_each_member's_sign": {"agree": 3, "disagree": 0}, "on_each_pair's_order": {"agree": 3, "disagree": 0}}, "RPBE against rev-vdW-DF2": {"on_each_member's_sign": {"agree": 3, "disagree": 0}, "on_each_pair's_order": {"agree": 3, "disagree": 0}, "mean_difference": -0.0133, "mean_absolute_difference_as_percent_of_the_mean_size": 0.8, "mean_absolute_difference_in_changes_between_members_as_percent_of_their_mean_size": 2.1}, "BEEF-vdW against rev-vdW-DF2": {"on_each_member's_sign": {"agree": 3, "disagree": 0}, "on_each_pair's_order": {"agree": 3, "disagree": 0}, "mean_difference": 0.0633, "mean_absolute_difference_as_percent_of_the_mean_size": 3.9, "mean_absolute_difference_in_changes_between_members_as_percent_of_their_mean_size": 6.4}, "r²SCAN+rVV10 against rev-vdW-DF2": {"on_each_member's_sign": {"agree": 3, "disagree": 0}, "on_each_pair's_order": {"agree": 3, "disagree": 0}, "mean_difference": 0.12, "mean_absolute_difference_as_percent_of_the_mean_size": 7.4, "mean_absolute_difference_in_changes_between_members_as_percent_of_their_mean_size": 10.7}}}, {"quantity": "the barrier from the face to the deep state, in eV", "methods_and_checks": ["Plane-wave PAW DFT in VASP 6.6.1, with its usual datasets at 450 eV. rev-vdW-DF2 made the structures, from the proposals of the learned potential PET-MAD. RPBE, BEEF-vdW and r²SCAN+rVV10 are single points on those, with all lengths scaled to each one's own lattice. The face is an ideal one, in a small cell with no other defect, and energies are electronic unless they say otherwise. The shallow zone is the first 2 to 3 Å under the face, and the deep one the next as many. The values are for one atom going under, while any others stay on the face. Our check against measurements, mostly quoted ones, had only lone atoms in pure metals, with no halogen and only two on a lattice site. It added the interstitials' zero-point energies. For the deepest H's energy against the enthalpy of solution in the bulk, in 14 cases (H), rev-vdW-DF2 was off by a mean 0.11 eV (24% of their mean size), and by 21% in the changes between them, which met our mark. The first figure is 42% in RPBE, 52% in BEEF-vdW and 23% in r²SCAN+rVV10. For the face's state against the deepest, beside the enthalpy of segregation, in 15 cases (C, S, Si and H), rev-vdW-DF2 was off by a mean 0.29 eV (23% of their mean size), and by 56% in the changes between them, which missed our mark. The first figure is 25% in RPBE, 25% in BEEF-vdW and 30% in r²SCAN+rVV10. Those on a lattice site were off by 0.70 eV (50%) and 0.75 eV (79%), against measurements that we had marked beforehand as weak. For the barriers against measured ones, most of which are of diffusion in the bulk and were set beside the inner hop's, in 15 cases (C, H, N and O), rev-vdW-DF2 was off by a mean 0.24 eV (18% of their mean size), and by 34% in the changes between them, which missed our mark. The first figure is 17% in RPBE, 19% in BEEF-vdW and 19% in r²SCAN+rVV10."], "members": [{"member": "F", "note": "The deep state isn't the lowest that was found. A structure with one of the film's atoms moved by over 1.5 Å lies 1.22 eV lower, in rev-vdW-DF2 on the structures' mesh, and such structures weren't sought for themselves. The top before the deep state is mainly a motion of other atoms than the one that goes in, so its prefactors are rough.", "rev-vdW-DF2": 5.42, "RPBE": 5.78, "BEEF-vdW": 5.75, "r²SCAN+rVV10": 5.88}, {"member": "P", "note": "The deep state isn't the lowest that was found. A structure with one of the film's atoms moved by over 1.5 Å lies 5.36 eV lower, in rev-vdW-DF2 on the structures' mesh, and such structures weren't sought for themselves. The top before the deep state isn't on PET-MAD's lowest route, which gave none in DFT, so it may be too high. Its highest saddle lay under one of the two states.", "rev-vdW-DF2": 6.75, "RPBE": 6.86, "BEEF-vdW": 7.08, "r²SCAN+rVV10": 7.54}, {"member": "Cl", "note": "The deep state isn't the lowest that was found. A structure with one of the film's atoms moved by over 1.5 Å lies 4.39 eV lower, in rev-vdW-DF2 on the structures' mesh, and such structures weren't sought for themselves. The top before the deep state isn't on PET-MAD's lowest route, which gave none in DFT, so it may be too high. The search hadn't ended after 170 DFT calculations.", "rev-vdW-DF2": 9.46, "RPBE": 9.79, "BEEF-vdW": 9.95, "r²SCAN+rVV10": 10.31}], "agreement": {"margin": 0.05, "all methods": {"on_each_member's_sign": {"agree": 3, "disagree": 0}, "on_each_pair's_order": {"agree": 3, "disagree": 0}}, "RPBE against rev-vdW-DF2": {"on_each_member's_sign": {"agree": 3, "disagree": 0}, "on_each_pair's_order": {"agree": 3, "disagree": 0}, "mean_difference": 0.267, "mean_absolute_difference_as_percent_of_the_mean_size": 3.7, "mean_absolute_difference_in_changes_between_members_as_percent_of_their_mean_size": 6.2}, "BEEF-vdW against rev-vdW-DF2": {"on_each_member's_sign": {"agree": 3, "disagree": 0}, "on_each_pair's_order": {"agree": 3, "disagree": 0}, "mean_difference": 0.383, "mean_absolute_difference_as_percent_of_the_mean_size": 5.3, "mean_absolute_difference_in_changes_between_members_as_percent_of_their_mean_size": 4.0}, "r²SCAN+rVV10 against rev-vdW-DF2": {"on_each_member's_sign": {"agree": 3, "disagree": 0}, "on_each_pair's_order": {"agree": 3, "disagree": 0}, "mean_difference": 0.7, "mean_absolute_difference_as_percent_of_the_mean_size": 9.7, "mean_absolute_difference_in_changes_between_members_as_percent_of_their_mean_size": 9.7}}}]}